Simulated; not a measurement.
{"material": "amorphous La₀.₈B₀.₂O₁.₅ on 4H-SiC", "family": "amorphous insulators on GaN and silicon carbide", "design": {"channel": "4H-SiC", "host": "La", "guest": "B", "share": 0.2, "nitrogen": 0}, "what": "one periodic stack of amorphous La₀.₈B₀.₂O₁.₅ and 4H-SiC(0001), with two interfaces", "formula": "La29B7C120H24O66Si120", "method": "Quenched from the melt with the learned potential PET-MAD, and partly relaxed in r²SCAN with the channel's inner planes held. The barriers use this stack's line-up, HSE06 edges for the channel, and dielectric-dependent PBE0 edges for the vibrating glass. The channel is two mirrored halves, whose backs are capped with hydrogen and face each other across a gap.", "check_against_measurements": {"summary": "Barriers for holes were compared with 18 photoemission values from three groups, mostly of simple oxides on GaN. A change of insulator within one group's values was 0.63 eV off, against 1.03 eV for predicting no change, but among the metal oxides alone it was hardly better than predicting no change. Barriers for electrons failed the same check (1.6 eV off, no better than no change), and oxynitrides, the interface's own dipole and the other properties are unchecked.", "properties": {"barrier for holes": {"bar": "missed, with an error in a change of 0.63 eV, where 0.5 was allowed and predicting no change gives 1.03", "least_change_taken_as_resolved": "0.65 eV"}}, "failed": {"barrier for electrons": "an error in a change of 1.63 eV, against a bar of 0.50 and 1.60 for predicting no change"}}, "caveats": ["The hybrid's gaps of these glasses can miss those of real films by about 2 eV either way. Silica's is 9.9 eV against a measured 8.9 (Afanas'ev and Stesmans, 2000), and MgO's barriers on GaN are 2.3 eV for holes and 0.1 for electrons, against a measured 1.2 and 2.8 (Supardan and colleagues, 2019)."], "caution": "Some of these results are doubtful; see the notes after them.", "quench_ps": 13.8, "barriers_ev": {"electrons": 0.009, "holes": 2.49}, "r2scan_gap_at_one_k_point_ev": 1.841, "largest_force_left_ev_angstrom": 0.176, "structure_from_learned_potential": {"lattice_angstrom": [[9.228, 5.328, 0.0], [-9.228, 5.328, 0.0], [0.0, 0.0, 45.912]], "sites_fractional": [["Si", 0.999, 0.5077, 0.5966], ["Si", 0.1773, 0.8346, 0.5965], ["Si", 0.0017, 0.0015, 0.5994], ["Si", 0.1637, 0.3325, 0.5977], ["Si", 0.3298, 0.6599, 0.5966], ["Si", 0.3394, 0.1649, 0.5976], ["Si", 0.4891, 0.4891, 0.5958], ["Si", 0.6628, 0.8287, 0.5971], ["Si", 0.5046, 0.0016, 0.5978], ["Si", 0.669, 0.3388, 0.5961], ["Si", 0.8273, 0.6642, 0.5971], ["Si", 0.8339, 0.1718, 0.5991], ["C", 0.1683, 0.6667, 0.5824], ["C", 0.3389, 0.0012, 0.5829], ["C", 0.1685, 0.1661, 0.5849], ["C", 0.328, 0.4956, 0.5823], ["C", 0.498, 0.8314, 0.5839], ["C", 0.4997, 0.3304, 0.5822], ["C", 0.6607, 0.662, 0.5833], ["C", 0.8335, 0.0011, 0.5854], ["C", 0.6687, 0.1687, 0.5839], ["C", 0.8332, 0.5035, 0.5822], ["C", 0.0022, 0.8335, 0.5855], ["C", 0.9986, 0.336, 0.5843], ["Si", 0.1669, 0.6666, 0.5417], ["Si", 0.3346, 0.0004, 0.542], ["Si", 0.1669, 0.1664, 0.5428], ["Si", 0.332, 0.4991, 0.5417], ["Si", 0.4995, 0.833, 0.5424], ["Si", 0.4997, 0.3325, 0.5417], ["Si", 0.6654, 0.6656, 0.5422], ["Si", 0.8336, 0.0006, 0.543], ["Si", 0.6671, 0.1668, 0.5425], ["Si", 0.8333, 0.5008, 0.5417], ["Si", 0.0004, 0.8336, 0.5429], ["Si", 0.9995, 0.3336, 0.5426], ["C", 0.1667, 0.5, 0.5284], ["C", 0.3333, 0.8333, 0.5284], ["C", 0.1667, 1.0, 0.5284], ["C", 0.3333, 0.3333, 0.5284], ["C", 0.5, 0.6667, 0.5284], ["C", 0.5, 0.1667, 0.5284], ["C", 0.6667, 0.5, 0.5284], ["C", 0.8333, 0.8333, 0.5284], ["C", 0.6667, 1.0, 0.5284], ["C", 0.8333, 0.3333, 0.5284], ["C", 0.0, 0.6667, 0.5284], ["C", 0.0, 0.1667, 0.5284], ["Si", 0.1667, 0.5, 0.4872], ["Si", 0.3333, 0.8333, 0.4872], ["Si", 0.1667, 1.0, 0.4872], ["Si", 0.3333, 0.3333, 0.4872], ["Si", 0.5, 0.6667, 0.4872], ["Si", 0.5, 0.1667, 0.4872], ["Si", 0.6667, 0.5, 0.4872], ["Si", 0.8333, 0.8333, 0.4872], ["Si", 0.6667, 1.0, 0.4872], ["Si", 0.8333, 0.3333, 0.4872], ["Si", 0.0, 0.6667, 0.4872], ["Si", 0.0, 0.1667, 0.4872], ["C", 0.1667, 0.6667, 0.4735], ["C", 0.3333, 0.0, 0.4735], ["C", 0.1667, 0.1667, 0.4735], ["C", 0.3333, 0.5, 0.4735], ["C", 0.5, 0.8333, 0.4735], ["C", 0.5, 0.3333, 0.4735], ["C", 0.6667, 0.6667, 0.4735], ["C", 0.8333, 0.0, 0.4735], ["C", 0.6667, 0.1667, 0.4735], ["C", 0.8333, 0.5, 0.4735], ["C", 0.0, 0.8333, 0.4735], ["C", 0.0, 0.3333, 0.4735], ["Si", 0.1667, 0.6667, 0.4323], ["Si", 0.3333, 0.0, 0.4323], ["Si", 0.1667, 0.1667, 0.4323], ["Si", 0.3333, 0.5, 0.4323], ["Si", 0.5, 0.8333, 0.4323], ["Si", 0.5, 0.3333, 0.4323], ["Si", 0.6667, 0.6667, 0.4323], ["Si", 0.8333, 0.0, 0.4323], ["Si", 0.6667, 0.1667, 0.4323], ["Si", 0.8333, 0.5, 0.4323], ["Si", 0.0, 0.8333, 0.4323], ["Si", 0.0, 0.3333, 0.4323], ["C", 1.0, 0.5, 0.4188], ["C", 0.1667, 0.8333, 0.4188], ["C", 0.0, 0.0, 0.4188], ["C", 0.1667, 0.3333, 0.4188], ["C", 0.3333, 0.6667, 0.4188], ["C", 0.3333, 0.1667, 0.4188], ["C", 0.5, 0.5, 0.4188], ["C", 0.6667, 0.8333, 0.4188], ["C", 0.5, 1.0, 0.4188], ["C", 0.6667, 0.3333, 0.4188], ["C", 0.8333, 0.6667, 0.4188], ["C", 0.8333, 0.1667, 0.4188], ["Si", 1.0, 0.5, 0.3775], ["Si", 0.1667, 0.8333, 0.3775], ["Si", 0.0, 0.0, 0.3775], ["Si", 0.1667, 0.3333, 0.3775], ["Si", 0.3333, 0.6667, 0.3775], ["Si", 0.3333, 0.1667, 0.3775], ["Si", 0.5, 0.5, 0.3775], ["Si", 0.6667, 0.8333, 0.3775], ["Si", 0.5, 1.0, 0.3775], ["Si", 0.6667, 0.3333, 0.3775], ["Si", 0.8333, 0.6667, 0.3775], ["Si", 0.8333, 0.1667, 0.3775], ["C", 0.1667, 0.6667, 0.3638], ["C", 0.3333, 0.0, 0.3638], ["C", 0.1667, 0.1667, 0.3638], ["C", 0.3333, 0.5, 0.3638], ["C", 0.5, 0.8333, 0.3638], ["C", 0.5, 0.3333, 0.3638], ["C", 0.6667, 0.6667, 0.3638], ["C", 0.8333, 0.0, 0.3638], ["C", 0.6667, 0.1667, 0.3638], ["C", 0.8333, 0.5, 0.3638], ["C", 0.0, 0.8333, 0.3638], ["C", 0.0, 0.3333, 0.3638], ["H", 0.1667, 0.6667, 0.3405], ["H", 0.3333, 0.0, 0.3405], ["H", 0.1667, 0.1667, 0.3405], ["H", 0.3333, 0.5, 0.3405], ["H", 0.5, 0.8333, 0.3405], ["H", 0.5, 0.3333, 0.3405], ["H", 0.6667, 0.6667, 0.3405], ["H", 0.8333, 0.0, 0.3405], ["H", 0.6667, 0.1667, 0.3405], ["H", 0.8333, 0.5, 0.3405], ["H", 0.0, 0.8333, 0.3405], ["H", 0.0, 0.3333, 0.3405], ["Si", 0.9994, 0.5015, 0.9986], ["Si", 0.1612, 0.8333, 0.0026], ["Si", 0.0027, 0.0, 0.002], ["Si", 0.1705, 0.3352, 0.9985], ["Si", 0.3318, 0.6683, 0.9977], ["Si", 0.3313, 0.1617, 0.9991], ["Si", 0.5025, 0.5073, 0.9988], ["Si", 0.6727, 0.8414, 0.0028], ["Si", 0.4988, 0.0004, 0.998], ["Si", 0.6674, 0.3371, 0.997], ["Si", 0.8371, 0.674, 0.0023], ["Si", 0.8347, 0.1665, 0.0014], ["C", 0.1662, 0.667, 0.0131], ["C", 0.3335, 0.9983, 0.0137], ["C", 0.1685, 0.1683, 0.0134], ["C", 0.3344, 0.5036, 0.0128], ["C", 0.5002, 0.8347, 0.0128], ["C", 0.4997, 0.3352, 0.0117], ["C", 0.6682, 0.671, 0.0139], ["C", 0.8381, 0.0044, 0.0156], ["C", 0.6665, 0.1689, 0.0122], ["C", 0.8326, 0.5021, 0.0128], ["C", 0.9998, 0.8357, 0.0169], ["C", 0.0016, 0.3352, 0.0126], ["Si", 0.1667, 0.6662, 0.0545], ["Si", 0.3338, 1.0, 0.0548], ["Si", 0.1674, 0.1674, 0.0547], ["Si", 0.3334, 0.5006, 0.0542], ["Si", 0.4992, 0.8333, 0.0544], ["Si", 0.5, 0.3337, 0.0538], ["Si", 0.6664, 0.6669, 0.0552], ["Si", 0.8344, 0.001, 0.0559], ["Si", 0.6661, 0.1673, 0.0541], ["Si", 0.833, 0.4997, 0.0544], ["Si", 0.0, 0.8337, 0.0565], ["Si", 0.0006, 0.3339, 0.0544], ["C", 0.1667, 0.5, 0.0684], ["C", 0.3333, 0.8333, 0.0684], ["C", 0.1667, 1.0, 0.0684], ["C", 0.3333, 0.3333, 0.0684], ["C", 0.5, 0.6667, 0.0684], ["C", 0.5, 0.1667, 0.0684], ["C", 0.6667, 0.5, 0.0684], ["C", 0.8333, 0.8333, 0.0684], ["C", 0.6667, 1.0, 0.0684], ["C", 0.8333, 0.3333, 0.0684], ["C", 0.0, 0.6667, 0.0684], ["C", 0.0, 0.1667, 0.0684], ["Si", 0.1667, 0.5, 0.1097], ["Si", 0.3333, 0.8333, 0.1097], ["Si", 0.1667, 1.0, 0.1097], ["Si", 0.3333, 0.3333, 0.1097], ["Si", 0.5, 0.6667, 0.1097], ["Si", 0.5, 0.1667, 0.1097], ["Si", 0.6667, 0.5, 0.1097], ["Si", 0.8333, 0.8333, 0.1097], ["Si", 0.6667, 1.0, 0.1097], ["Si", 0.8333, 0.3333, 0.1097], ["Si", 0.0, 0.6667, 0.1097], ["Si", 0.0, 0.1667, 0.1097], ["C", 0.1667, 0.6667, 0.1234], ["C", 0.3333, 0.0, 0.1234], ["C", 0.1667, 0.1667, 0.1234], ["C", 0.3333, 0.5, 0.1234], ["C", 0.5, 0.8333, 0.1234], ["C", 0.5, 0.3333, 0.1234], ["C", 0.6667, 0.6667, 0.1234], ["C", 0.8333, 0.0, 0.1234], ["C", 0.6667, 0.1667, 0.1234], ["C", 0.8333, 0.5, 0.1234], ["C", 0.0, 0.8333, 0.1234], ["C", 0.0, 0.3333, 0.1234], ["Si", 0.1667, 0.6667, 0.1645], ["Si", 0.3333, 0.0, 0.1645], ["Si", 0.1667, 0.1667, 0.1645], ["Si", 0.3333, 0.5, 0.1645], ["Si", 0.5, 0.8333, 0.1645], ["Si", 0.5, 0.3333, 0.1645], ["Si", 0.6667, 0.6667, 0.1645], ["Si", 0.8333, 0.0, 0.1645], ["Si", 0.6667, 0.1667, 0.1645], ["Si", 0.8333, 0.5, 0.1645], ["Si", 0.0, 0.8333, 0.1645], ["Si", 0.0, 0.3333, 0.1645], ["C", 1.0, 0.5, 0.1781], ["C", 0.1667, 0.8333, 0.1781], ["C", 0.0, 0.0, 0.1781], ["C", 0.1667, 0.3333, 0.1781], ["C", 0.3333, 0.6667, 0.1781], ["C", 0.3333, 0.1667, 0.1781], ["C", 0.5, 0.5, 0.1781], ["C", 0.6667, 0.8333, 0.1781], ["C", 0.5, 1.0, 0.1781], ["C", 0.6667, 0.3333, 0.1781], ["C", 0.8333, 0.6667, 0.1781], ["C", 0.8333, 0.1667, 0.1781], ["Si", 1.0, 0.5, 0.2194], ["Si", 0.1667, 0.8333, 0.2194], ["Si", 0.0, 0.0, 0.2194], ["Si", 0.1667, 0.3333, 0.2194], ["Si", 0.3333, 0.6667, 0.2194], ["Si", 0.3333, 0.1667, 0.2194], ["Si", 0.5, 0.5, 0.2194], ["Si", 0.6667, 0.8333, 0.2194], ["Si", 0.5, 1.0, 0.2194], ["Si", 0.6667, 0.3333, 0.2194], ["Si", 0.8333, 0.6667, 0.2194], ["Si", 0.8333, 0.1667, 0.2194], ["C", 0.1667, 0.6667, 0.2331], ["C", 0.3333, 0.0, 0.2331], ["C", 0.1667, 0.1667, 0.2331], ["C", 0.3333, 0.5, 0.2331], ["C", 0.5, 0.8333, 0.2331], ["C", 0.5, 0.3333, 0.2331], ["C", 0.6667, 0.6667, 0.2331], ["C", 0.8333, 0.0, 0.2331], ["C", 0.6667, 0.1667, 0.2331], ["C", 0.8333, 0.5, 0.2331], ["C", 0.0, 0.8333, 0.2331], ["C", 0.0, 0.3333, 0.2331], ["H", 0.1667, 0.6667, 0.2564], ["H", 0.3333, 0.0, 0.2564], ["H", 0.1667, 0.1667, 0.2564], ["H", 0.3333, 0.5, 0.2564], ["H", 0.5, 0.8333, 0.2564], ["H", 0.5, 0.3333, 0.2564], ["H", 0.6667, 0.6667, 0.2564], ["H", 0.8333, 0.0, 0.2564], ["H", 0.6667, 0.1667, 0.2564], ["H", 0.8333, 0.5, 0.2564], ["H", 0.0, 0.8333, 0.2564], ["H", 0.0, 0.3333, 0.2564], ["O", 0.3318, 0.8948, 0.8388], ["La", 0.2186, 0.455, 0.7691], ["La", 0.5235, 0.7246, 0.9292], ["O", 0.6276, 0.9, 0.8074], ["La", 0.2307, 0.2098, 0.6656], ["B", 0.0904, 0.2575, 0.7181], ["O", 0.7007, 0.8731, 0.9668], ["B", 0.6616, 0.0275, 0.7929], ["O", 0.1243, 0.8316, 0.9675], ["O", 0.7912, 0.154, 0.7963], ["O", 0.7818, 0.9489, 0.7449], ["La", 0.3742, 0.81, 0.6644], ["O", 0.1118, 0.6595, 0.9062], ["O", 0.3216, 0.14, 0.964], ["O", 0.0508, 0.8029, 0.8102], ["O", 0.8349, 0.1818, 0.6357], ["O", 0.123, 0.4608, 0.8622], ["O", 0.8662, 0.355, 0.9061], ["O", 0.1374, 0.9995, 0.6944], ["O", 0.3522, 0.1578, 0.6333], ["La", 0.9014, 0.2681, 0.8442], ["O", 0.5146, 0.5302, 0.9634], ["O", 0.4997, 0.2352, 0.9008], ["La", 0.612, 0.3474, 0.8572], ["O", 0.6554, 0.819, 0.6328], ["O", 0.1512, 0.3256, 0.6337], ["O", 0.3199, 0.6429, 0.6323], ["La", 0.6516, 0.1602, 0.9226], ["O", 0.5438, 0.5594, 0.8499], ["B", 0.994, 0.8428, 0.956], ["O", 0.9872, 0.1718, 0.6973], ["O", 0.1803, 0.3367, 0.9633], ["B", 0.2882, 0.9913, 0.8503], ["O", 0.1165, 0.6698, 0.6939], ["O", 0.8605, 0.7073, 0.9668], ["O", 0.9982, 0.5309, 0.6317], ["O", 0.2578, 0.0528, 0.7722], ["O", 0.0072, 0.1162, 0.849], ["La", 0.2535, 0.8352, 0.7834], ["La", 0.0963, 0.6671, 0.8564], ["La", 0.7847, 0.989, 0.6664], ["O", 0.0009, 0.8353, 0.9252], ["O", 0.5751, 0.3953, 0.6955], ["La", 0.5487, 0.9006, 0.8576], ["O", 0.6312, 0.037, 0.7005], ["O", 0.7795, 0.9984, 0.9225], ["O", 0.9959, 0.9728, 0.9663], ["O", 0.467, 0.8896, 0.9036], ["O", 0.8297, 0.138, 0.9651], ["O", 0.5556, 0.0281, 0.7741], ["La", 0.0192, 0.8024, 0.6603], ["O", 0.2067, 0.8386, 0.6317], ["O", 0.813, 0.6652, 0.6328], ["La", 0.275, 0.3752, 0.8602], ["O", 0.1616, 0.2306, 0.9025], ["La", 0.5445, 0.8118, 0.7337], ["La", 0.9822, 0.0045, 0.8949], ["O", 0.4582, 0.6165, 0.7684], ["La", 0.8016, 0.1808, 0.7371], ["La", 0.8878, 0.5521, 0.791], ["O", 0.8369, 0.3499, 0.6968], ["B", 0.6364, 0.6356, 0.8732], ["La", 0.0387, 0.4157, 0.6662], ["B", 0.1531, 0.7107, 0.7226], ["La", 0.7956, 0.5273, 0.7181], ["O", 0.3649, 0.52, 0.9047], ["La", 0.9744, 0.9151, 0.7337], ["O", 0.3278, 0.6733, 0.9619], ["O", 0.6733, 0.777, 0.8785], ["La", 0.2697, 0.8931, 0.9254], ["O", 0.2875, 0.7461, 0.7336], ["O", 0.6901, 0.5643, 0.8897], ["O", 0.5324, 0.7443, 0.6878], ["O", 0.0048, 0.0046, 0.6361], ["O", 0.5171, 0.0043, 0.634], ["O", 0.7889, 0.6721, 0.7641], ["O", 0.7394, 0.3566, 0.7559], ["La", 0.6333, 0.6629, 0.7989], ["O", 0.6679, 0.1434, 0.8622], ["La", 0.1157, 0.442, 0.9244], ["La", 0.6042, 0.2166, 0.6681], ["O", 0.6119, 0.4195, 0.8054], ["La", 0.1106, 0.0711, 0.8084], ["La", 0.3836, 0.3235, 0.9324], ["La", 0.5058, 0.2339, 0.775], ["O", 0.2091, 0.383, 0.71], ["O", 0.9962, 0.5002, 0.9632], ["O", 0.0569, 0.2158, 0.7471], ["O", 0.3343, 0.1246, 0.837], ["O", 0.1242, 0.5775, 0.7948], ["O", 0.8325, 0.7546, 0.6968], ["B", 0.7806, 0.0045, 0.9519], ["O", 0.6761, 0.3559, 0.6311], ["O", 0.4566, 0.4585, 0.6305], ["O", 0.8639, 0.4738, 0.8407], ["O", 0.4956, 0.997, 0.9624], ["La", 0.6051, 0.5979, 0.6638], ["O", 0.2306, 0.3231, 0.8072], ["La", 0.8589, 0.5538, 0.9276], ["O", 0.0552, 0.7171, 0.7418], ["O", 0.6733, 0.3439, 0.9611], ["O", 0.1915, 0.9402, 0.873]]}, "structure_after_r2scan": {"lattice_angstrom": [[9.228, 5.328, 0.0], [-9.228, 5.328, 0.0], [0.0, 0.0, 45.912]], "sites_fractional": [["Si", 0.9981, 0.5067, 0.5959], ["Si", 0.1751, 0.8335, 0.5964], ["Si", 0.0001, 0.9999, 0.5992], ["Si", 0.1625, 0.3327, 0.5977], ["Si", 0.3291, 0.6601, 0.5963], ["Si", 0.3383, 0.1641, 0.5975], ["Si", 0.4864, 0.4872, 0.595], ["Si", 0.6613, 0.8272, 0.5964], ["Si", 0.5018, 0.999, 0.597], ["Si", 0.6683, 0.3384, 0.5955], ["Si", 0.8275, 0.6638, 0.5962], ["Si", 0.8314, 0.1699, 0.5986], ["C", 0.1673, 0.6664, 0.5821], ["C", 0.3365, 0.0, 0.5828], ["C", 0.1675, 0.1659, 0.5851], ["C", 0.3265, 0.4954, 0.582], ["C", 0.4973, 0.8305, 0.5833], ["C", 0.4986, 0.3292, 0.5819], ["C", 0.6595, 0.6605, 0.583], ["C", 0.8323, 0.9998, 0.5852], ["C", 0.6667, 0.1677, 0.5837], ["C", 0.8325, 0.5026, 0.5818], ["C", 0.0014, 0.8331, 0.585], ["C", 0.9972, 0.3348, 0.5841], ["Si", 0.1669, 0.6666, 0.5417], ["Si", 0.3342, 0.0003, 0.542], ["Si", 0.167, 0.1665, 0.5429], ["Si", 0.3315, 0.499, 0.5416], ["Si", 0.4992, 0.8327, 0.5422], ["Si", 0.4995, 0.3321, 0.5416], ["Si", 0.665, 0.6651, 0.542], ["Si", 0.8335, 0.0004, 0.5429], ["Si", 0.6668, 0.1667, 0.5424], ["Si", 0.8332, 0.5006, 0.5415], ["Si", 0.0005, 0.8335, 0.5428], ["Si", 0.9993, 0.3335, 0.5426], ["C", 0.1667, 0.5, 0.5284], ["C", 0.3333, 0.8333, 0.5284], ["C", 0.1667, 1.0, 0.5284], ["C", 0.3333, 0.3333, 0.5284], ["C", 0.5, 0.6667, 0.5284], ["C", 0.5, 0.1667, 0.5284], ["C", 0.6667, 0.5, 0.5284], ["C", 0.8333, 0.8333, 0.5284], ["C", 0.6667, 1.0, 0.5284], ["C", 0.8333, 0.3333, 0.5284], ["C", 0.0, 0.6667, 0.5284], ["C", 0.0, 0.1667, 0.5284], ["Si", 0.1667, 0.5, 0.4872], ["Si", 0.3333, 0.8333, 0.4872], ["Si", 0.1667, 1.0, 0.4872], ["Si", 0.3333, 0.3333, 0.4872], ["Si", 0.5, 0.6667, 0.4872], ["Si", 0.5, 0.1667, 0.4872], ["Si", 0.6667, 0.5, 0.4872], ["Si", 0.8333, 0.8333, 0.4872], ["Si", 0.6667, 1.0, 0.4872], ["Si", 0.8333, 0.3333, 0.4872], ["Si", 0.0, 0.6667, 0.4872], ["Si", 0.0, 0.1667, 0.4872], ["C", 0.1667, 0.6667, 0.4735], ["C", 0.3333, 0.0, 0.4735], ["C", 0.1667, 0.1667, 0.4735], ["C", 0.3333, 0.5, 0.4735], ["C", 0.5, 0.8333, 0.4735], ["C", 0.5, 0.3333, 0.4735], ["C", 0.6667, 0.6667, 0.4735], ["C", 0.8333, 0.0, 0.4735], ["C", 0.6667, 0.1667, 0.4735], ["C", 0.8333, 0.5, 0.4735], ["C", 0.0, 0.8333, 0.4735], ["C", 0.0, 0.3333, 0.4735], ["Si", 0.1667, 0.6667, 0.4323], ["Si", 0.3333, 0.0, 0.4323], ["Si", 0.1667, 0.1667, 0.4323], ["Si", 0.3333, 0.5, 0.4323], ["Si", 0.5, 0.8333, 0.4323], ["Si", 0.5, 0.3333, 0.4323], ["Si", 0.6667, 0.6667, 0.4323], ["Si", 0.8333, 0.0, 0.4323], ["Si", 0.6667, 0.1667, 0.4323], ["Si", 0.8333, 0.5, 0.4323], ["Si", 0.0, 0.8333, 0.4323], ["Si", 0.0, 0.3333, 0.4323], ["C", 1.0, 0.5, 0.4188], ["C", 0.1667, 0.8333, 0.4188], ["C", 0.0, 0.0, 0.4188], ["C", 0.1667, 0.3333, 0.4188], ["C", 0.3333, 0.6667, 0.4188], ["C", 0.3333, 0.1667, 0.4188], ["C", 0.5, 0.5, 0.4188], ["C", 0.6667, 0.8333, 0.4188], ["C", 0.5, 1.0, 0.4188], ["C", 0.6667, 0.3333, 0.4188], ["C", 0.8333, 0.6667, 0.4188], ["C", 0.8333, 0.1667, 0.4188], ["Si", 1.0, 0.5, 0.3775], ["Si", 0.1667, 0.8333, 0.3775], ["Si", 0.0, 0.0, 0.3775], ["Si", 0.1667, 0.3333, 0.3775], ["Si", 0.3333, 0.6667, 0.3775], ["Si", 0.3333, 0.1667, 0.3775], ["Si", 0.5, 0.5, 0.3775], ["Si", 0.6667, 0.8333, 0.3775], ["Si", 0.5, 1.0, 0.3775], ["Si", 0.6667, 0.3333, 0.3775], ["Si", 0.8333, 0.6667, 0.3775], ["Si", 0.8333, 0.1667, 0.3775], ["C", 0.1667, 0.6667, 0.3638], ["C", 0.3333, 0.0, 0.3638], ["C", 0.1667, 0.1667, 0.3638], ["C", 0.3333, 0.5, 0.3638], ["C", 0.5, 0.8333, 0.3638], ["C", 0.5, 0.3333, 0.3638], ["C", 0.6667, 0.6667, 0.3638], ["C", 0.8333, 0.0, 0.3638], ["C", 0.6667, 0.1667, 0.3638], ["C", 0.8333, 0.5, 0.3638], ["C", 0.0, 0.8333, 0.3638], ["C", 0.0, 0.3333, 0.3638], ["H", 0.1667, 0.6667, 0.3405], ["H", 0.3333, 0.0, 0.3405], ["H", 0.1667, 0.1667, 0.3405], ["H", 0.3333, 0.5, 0.3405], ["H", 0.5, 0.8333, 0.3405], ["H", 0.5, 0.3333, 0.3405], ["H", 0.6667, 0.6667, 0.3405], ["H", 0.8333, 0.0, 0.3405], ["H", 0.6667, 0.1667, 0.3405], ["H", 0.8333, 0.5, 0.3405], ["H", 0.0, 0.8333, 0.3405], ["H", 0.0, 0.3333, 0.3405], ["Si", 0.0008, 0.5007, 0.9989], ["Si", 0.1622, 0.8327, 0.003], ["Si", 0.0032, 0.9997, 0.0018], ["Si", 0.1706, 0.3337, 0.9986], ["Si", 0.3313, 0.6679, 0.9978], ["Si", 0.3315, 0.1599, 0.9994], ["Si", 0.5031, 0.5068, 0.9988], ["Si", 0.6727, 0.8401, 0.0032], ["Si", 0.4989, 0.9989, 0.9982], ["Si", 0.668, 0.3367, 0.9973], ["Si", 0.8379, 0.6738, 0.0023], ["Si", 0.8349, 0.1661, 0.0019], ["C", 0.1666, 0.6666, 0.0133], ["C", 0.3342, 0.9974, 0.0139], ["C", 0.1688, 0.1674, 0.0134], ["C", 0.3345, 0.5029, 0.0126], ["C", 0.5004, 0.8336, 0.0128], ["C", 0.4999, 0.3346, 0.0116], ["C", 0.6688, 0.6701, 0.0139], ["C", 0.8385, 0.0036, 0.0156], ["C", 0.6667, 0.1683, 0.0122], ["C", 0.8338, 0.502, 0.0127], ["C", 0.0005, 0.8357, 0.0168], ["C", 0.0022, 0.3343, 0.0127], ["Si", 0.1668, 0.6661, 0.0546], ["Si", 0.3339, 0.9996, 0.0549], ["Si", 0.1672, 0.167, 0.0546], ["Si", 0.3334, 0.5005, 0.0541], ["Si", 0.4991, 0.833, 0.0545], ["Si", 0.4998, 0.3335, 0.0538], ["Si", 0.6665, 0.6667, 0.0552], ["Si", 0.8347, 0.0008, 0.0559], ["Si", 0.666, 0.167, 0.0542], ["Si", 0.8332, 0.4999, 0.0544], ["Si", 0.0, 0.8338, 0.0564], ["Si", 0.0007, 0.3337, 0.0544], ["C", 0.1667, 0.5, 0.0684], ["C", 0.3333, 0.8333, 0.0684], ["C", 0.1667, 1.0, 0.0684], ["C", 0.3333, 0.3333, 0.0684], ["C", 0.5, 0.6667, 0.0684], ["C", 0.5, 0.1667, 0.0684], ["C", 0.6667, 0.5, 0.0684], ["C", 0.8333, 0.8333, 0.0684], ["C", 0.6667, 1.0, 0.0684], ["C", 0.8333, 0.3333, 0.0684], ["C", 0.0, 0.6667, 0.0684], ["C", 0.0, 0.1667, 0.0684], ["Si", 0.1667, 0.5, 0.1097], ["Si", 0.3333, 0.8333, 0.1097], ["Si", 0.1667, 1.0, 0.1097], ["Si", 0.3333, 0.3333, 0.1097], ["Si", 0.5, 0.6667, 0.1097], ["Si", 0.5, 0.1667, 0.1097], ["Si", 0.6667, 0.5, 0.1097], ["Si", 0.8333, 0.8333, 0.1097], ["Si", 0.6667, 1.0, 0.1097], ["Si", 0.8333, 0.3333, 0.1097], ["Si", 0.0, 0.6667, 0.1097], ["Si", 0.0, 0.1667, 0.1097], ["C", 0.1667, 0.6667, 0.1234], ["C", 0.3333, 0.0, 0.1234], ["C", 0.1667, 0.1667, 0.1234], ["C", 0.3333, 0.5, 0.1234], ["C", 0.5, 0.8333, 0.1234], ["C", 0.5, 0.3333, 0.1234], ["C", 0.6667, 0.6667, 0.1234], ["C", 0.8333, 0.0, 0.1234], ["C", 0.6667, 0.1667, 0.1234], ["C", 0.8333, 0.5, 0.1234], ["C", 0.0, 0.8333, 0.1234], ["C", 0.0, 0.3333, 0.1234], ["Si", 0.1667, 0.6667, 0.1645], ["Si", 0.3333, 0.0, 0.1645], ["Si", 0.1667, 0.1667, 0.1645], ["Si", 0.3333, 0.5, 0.1645], ["Si", 0.5, 0.8333, 0.1645], ["Si", 0.5, 0.3333, 0.1645], ["Si", 0.6667, 0.6667, 0.1645], ["Si", 0.8333, 0.0, 0.1645], ["Si", 0.6667, 0.1667, 0.1645], ["Si", 0.8333, 0.5, 0.1645], ["Si", 0.0, 0.8333, 0.1645], ["Si", 0.0, 0.3333, 0.1645], ["C", 1.0, 0.5, 0.1781], ["C", 0.1667, 0.8333, 0.1781], ["C", 0.0, 0.0, 0.1781], ["C", 0.1667, 0.3333, 0.1781], ["C", 0.3333, 0.6667, 0.1781], ["C", 0.3333, 0.1667, 0.1781], ["C", 0.5, 0.5, 0.1781], ["C", 0.6667, 0.8333, 0.1781], ["C", 0.5, 1.0, 0.1781], ["C", 0.6667, 0.3333, 0.1781], ["C", 0.8333, 0.6667, 0.1781], ["C", 0.8333, 0.1667, 0.1781], ["Si", 1.0, 0.5, 0.2194], ["Si", 0.1667, 0.8333, 0.2194], ["Si", 0.0, 0.0, 0.2194], ["Si", 0.1667, 0.3333, 0.2194], ["Si", 0.3333, 0.6667, 0.2194], ["Si", 0.3333, 0.1667, 0.2194], ["Si", 0.5, 0.5, 0.2194], ["Si", 0.6667, 0.8333, 0.2194], ["Si", 0.5, 1.0, 0.2194], ["Si", 0.6667, 0.3333, 0.2194], ["Si", 0.8333, 0.6667, 0.2194], ["Si", 0.8333, 0.1667, 0.2194], ["C", 0.1667, 0.6667, 0.2331], ["C", 0.3333, 0.0, 0.2331], ["C", 0.1667, 0.1667, 0.2331], ["C", 0.3333, 0.5, 0.2331], ["C", 0.5, 0.8333, 0.2331], ["C", 0.5, 0.3333, 0.2331], ["C", 0.6667, 0.6667, 0.2331], ["C", 0.8333, 0.0, 0.2331], ["C", 0.6667, 0.1667, 0.2331], ["C", 0.8333, 0.5, 0.2331], ["C", 0.0, 0.8333, 0.2331], ["C", 0.0, 0.3333, 0.2331], ["H", 0.1667, 0.6667, 0.2564], ["H", 0.3333, 0.0, 0.2564], ["H", 0.1667, 0.1667, 0.2564], ["H", 0.3333, 0.5, 0.2564], ["H", 0.5, 0.8333, 0.2564], ["H", 0.5, 0.3333, 0.2564], ["H", 0.6667, 0.6667, 0.2564], ["H", 0.8333, 0.0, 0.2564], ["H", 0.6667, 0.1667, 0.2564], ["H", 0.8333, 0.5, 0.2564], ["H", 0.0, 0.8333, 0.2564], ["H", 0.0, 0.3333, 0.2564], ["O", 0.3599, 0.8771, 0.8378], ["La", 0.2092, 0.3987, 0.7706], ["La", 0.5213, 0.7237, 0.9303], ["O", 0.6193, 0.8613, 0.8058], ["La", 0.2225, 0.2062, 0.6649], ["B", 0.0711, 0.2444, 0.7167], ["O", 0.7012, 0.8717, 0.967], ["B", 0.6321, 0.981, 0.7918], ["O", 0.1266, 0.8306, 0.9677], ["O", 0.734, 0.1213, 0.7986], ["O", 0.7643, 0.9287, 0.7363], ["La", 0.3718, 0.8063, 0.6649], ["O", 0.1216, 0.6565, 0.9066], ["O", 0.323, 0.1355, 0.9642], ["O", 0.0535, 0.7651, 0.8118], ["O", 0.8298, 0.178, 0.6351], ["O", 0.1381, 0.4493, 0.8618], ["O", 0.8669, 0.3624, 0.9082], ["O", 0.1168, 0.9924, 0.6951], ["O", 0.3514, 0.157, 0.6334], ["La", 0.9351, 0.2517, 0.8369], ["O", 0.5164, 0.529, 0.9632], ["O", 0.5181, 0.2531, 0.9018], ["La", 0.6534, 0.345, 0.8592], ["O", 0.6524, 0.8144, 0.632], ["O", 0.1476, 0.3263, 0.6337], ["O", 0.3203, 0.6451, 0.6318], ["La", 0.6573, 0.1631, 0.9248], ["O", 0.5628, 0.5697, 0.8527], ["B", 0.9993, 0.844, 0.9562], ["O", 0.9742, 0.1754, 0.6941], ["O", 0.1796, 0.3318, 0.9631], ["B", 0.3268, 0.9796, 0.8488], ["O", 0.1099, 0.6575, 0.6916], ["O", 0.8629, 0.71, 0.9667], ["O", 0.9957, 0.5295, 0.631], ["O", 0.2586, 0.0274, 0.7787], ["O", 0.9398, 0.0358, 0.8489], ["La", 0.2489, 0.8004, 0.7798], ["La", 0.1069, 0.6516, 0.8561], ["La", 0.7751, 0.9826, 0.6654], ["O", 0.0099, 0.8357, 0.9252], ["O", 0.5535, 0.3836, 0.6926], ["La", 0.5939, 0.9126, 0.8585], ["O", 0.606, 0.0211, 0.6962], ["O", 0.7775, 0.0008, 0.9233], ["O", 0.9981, 0.9732, 0.9659], ["O", 0.4744, 0.8901, 0.9022], ["O", 0.8303, 0.1379, 0.9655], ["O", 0.5289, 0.9643, 0.7705], ["La", 0.0147, 0.7944, 0.6604], ["O", 0.2027, 0.8383, 0.6317], ["O", 0.8151, 0.6662, 0.6319], ["La", 0.3047, 0.3823, 0.8623], ["O", 0.1685, 0.2192, 0.899], ["La", 0.5276, 0.7657, 0.7331], ["La", 0.9678, 0.9931, 0.8976], ["O", 0.447, 0.5674, 0.7685], ["La", 0.7704, 0.1541, 0.7327], ["La", 0.8876, 0.5285, 0.7893], ["O", 0.8154, 0.3388, 0.6967], ["B", 0.6686, 0.6429, 0.874], ["La", 0.0236, 0.4089, 0.6654], ["B", 0.1467, 0.6967, 0.7202], ["La", 0.7587, 0.4997, 0.7194], ["O", 0.3685, 0.5141, 0.9064], ["La", 0.9623, 0.8971, 0.7337], ["O", 0.3262, 0.674, 0.9618], ["O", 0.689, 0.7718, 0.8849], ["La", 0.2756, 0.8842, 0.9261], ["O", 0.2878, 0.7456, 0.7293], ["O", 0.7511, 0.5845, 0.8835], ["O", 0.521, 0.7238, 0.6868], ["O", 0.0024, 0.001, 0.6358], ["O", 0.5117, 0.9981, 0.633], ["O", 0.7918, 0.6652, 0.7658], ["O", 0.7156, 0.3254, 0.7568], ["La", 0.6278, 0.6356, 0.7999], ["O", 0.7083, 0.1501, 0.8638], ["La", 0.1145, 0.4368, 0.9248], ["La", 0.5853, 0.206, 0.6652], ["O", 0.6258, 0.409, 0.8091], ["La", 0.1196, 0.0185, 0.8198], ["La", 0.3832, 0.318, 0.9339], ["La", 0.5147, 0.188, 0.786], ["O", 0.2012, 0.3636, 0.7113], ["O", 0.0005, 0.4984, 0.9634], ["O", 0.0241, 0.1935, 0.7448], ["O", 0.3933, 0.1193, 0.8373], ["O", 0.1194, 0.5369, 0.7891], ["O", 0.8241, 0.7279, 0.6974], ["B", 0.7798, 0.0039, 0.9528], ["O", 0.6766, 0.3584, 0.6306], ["O", 0.4488, 0.4523, 0.6295], ["O", 0.89, 0.4527, 0.8375], ["O", 0.495, 0.9928, 0.9624], ["La", 0.6048, 0.5902, 0.6611], ["O", 0.1772, 0.2684, 0.8146], ["La", 0.8636, 0.5554, 0.929], ["O", 0.0489, 0.6942, 0.7406], ["O", 0.6744, 0.3437, 0.9614], ["O", 0.2067, 0.9341, 0.8666]]}, "definitions": "The barrier for holes is the channel's valence edge less the insulator's, and that for electrons is the insulator's conduction edge less the channel's. By our own rule, the glass's valence edge passes over one filled level for every 20 anions, which in oxides usually puts it 0.2 to 0.7 eV under the highest, and with nitrogen can put it further. Its conduction edge passes over up to as many empty levels that are spread over fewer than ten atoms.", "notes_on_the_results": {"known_limit": "Against 12 measured cases on GaN and SiC, ten of this method's conduction edges were within about 0.8 eV, as often high as low. MgO's was about 3 eV too low, and that of an oxide of Al and Ti 1.5 eV too high. So a change in the barrier for electrons between insulators was no better than predicting none. "}, "run_times": ["r²SCAN and HSE06 on the channel's crystal (8 atoms): 8 s on 16 vCPUs (Intel Xeon).", "melt, quench and vibrations of the glass with PET-MAD, 6 runs (100 atoms): 1,336 to 2,156 s each on 4 vCPUs (AMD EPYC).", "r²SCAN relaxation of the glass in the DFT code, 6 runs (100 atoms): 276 to 1,097 s each on 16 vCPUs (AMD EPYC, Intel Xeon).", "levels of the glass in the DFT code, once with HSE06 and twice with dielectric-dependent PBE0, 6 runs (100 atoms): 235 to 538 s each on 16 vCPUs (AMD EPYC, Intel Xeon).", "melt and quench of the insulator on the channel with PET-MAD, 10 runs (270 atoms): 1,146 to 1,769 s each on 16 vCPUs (AMD EPYC).", "r²SCAN relaxation of the stack in the DFT code, 10 runs (366 atoms): 271 to 1,052 s each on 16 vCPUs (AMD EPYC, Intel Xeon)."]}